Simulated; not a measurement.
{"formula": "YMg8Ag4", "space_group": "I4/mmm", "property": "electric field gradients and quadrupole couplings", "method": {"name": "r²SCAN", "program": "dft", "known_error": "In our tests on 74 crystals, 83 quadrupole couplings of various elements lay typically 10% from the measured ones, and within 25% four times in five, though small ones can be far off."}, "notes": ["The gradients are for atoms at rest. Vzz is the tensor's principal value of largest size. A coupling is the size of eQVzz/h, for the isotope's tabulated quadrupole moment Q (Stone, IAEA, INDC(NDS)-0833, 2021). A site's number counts its element's sites in the structure's order."], "caution": "Some of these results are doubtful; see the notes after them.", "values": {"sites": {"Y": {"Vzz_1e21_V_per_m2": -0.67, "asymmetry": 0.0}, "Mg1": {"Vzz_1e21_V_per_m2": -0.57, "asymmetry": 0.34, "Vzz_axis": "at right angles to c", "isotope": "25Mg", "quadrupole_coupling_size_MHz": 2.72, "highest_NQR_line_MHz": 0.798}, "Mg2": {"Vzz_1e21_V_per_m2": 0.97, "asymmetry": 0.75, "Vzz_axis": "at right angles to c", "isotope": "25Mg", "quadrupole_coupling_size_MHz": 4.64, "highest_NQR_line_MHz": 1.28}, "Ag": {"Vzz_1e21_V_per_m2": 5.08, "asymmetry": 0.76}}}, "structure": {"cell": {"a": 9.76, "c": 5.62}, "sites": [["Y", "2a", 0, 0, 0], ["Mg", "8i", 0.343, 0, 0], ["Mg", "8j", 0.2864, 0.5, 0], ["Ag", "8f", 0.25, 0.25, 0.25]], "relaxed_in": "r²SCAN", "starting_structure": "a calculated one from the Alexandria database"}, "ground_state": {"method": "r²SCAN", "program": "dft", "energy_above_hull_meV_per_atom": 11, "magnetic_order": "none"}, "notes_on_the_results": {"notes": ["At Mg1, a coarser mesh of k-points changes the gradient by 7%.", "At Y and Ag, a coarser mesh of k-points may change the gradient by up to a quarter, or by 0.04 × 10²¹ V/m² where it is small."]}, "run_times": {"this_property": ["r²SCAN single point with electric field gradients (13 atoms, 768 k-points): 14 s on 16 vCPUs (AMD EPYC).", "r²SCAN single point with electric field gradients (13 atoms, 320 k-points): 16 s on 4 vCPUs (AMD EPYC).", "Together these used 4.8 vCPU-minutes."]}}